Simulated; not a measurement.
{"formula": "AgFeV2O7", "space_group": "P-1", "property": "surface energy and band edges", "of": {"face": "(1 0 0)", "termination": "O, with O at 0.12 Å and AgFe at 0.51 Å beneath it as cut"}, "method": {"name": "r²SCAN+U (U = 2.5 eV on Fe and 1 eV on V) on a slab, with HSE06 for the band edges that are marked so", "program": "dft", "known_error": "Magnets with a gap are untested, and on ten faces of other crystals ionisation energies were on average 0.8 eV too low in r²SCAN and 0.4 eV off in HSE06, and up to 1.7 and 1.1 too low. No slab in those tests had a U."}, "notes": ["The slab was started in the crystal's magnetic order, and no other was tried at the face.", "The moments are sizes, for each element's outermost atoms, however deep those lie. Each is within a sphere whose radius is about 0.4 of its atom's shortest bond, so a change in that bond at the face changes the value by that alone.", "The cut breaks 7.7 Fe–O (2.04 to 2.06 Å) bonds per nm², besides 11.6 Ag–O (2.78 to 2.93 Å) contacts, for the two new faces together.", "With a U, the d or f electrons at a face may have several states, and no other was sought.", "The slab is bare and stoichiometric. A learned potential (PET-OMat) chose its cut and starting positions, from which r²SCAN+U relaxed it, with its middle held. A reconstruction may have been missed.", "The remaining notes are on the crystal's structure and ground state.", "In our tests on oxides, the gap in r²SCAN with a U missed measured ones by 0.5 eV on average, and was about as often too wide as too narrow.", "r²SCAN+U can choose the wrong magnetic order, or give one to a crystal that really has none."], "caution": "Some of these results are doubtful; see the notes after them.", "values": {"surface_energy_J_per_m2": 0.53, "ionisation_energy_eV": 6.93, "electron_affinity_eV": 5.23, "ionisation_energy_hse06_eV": 7.7, "electron_affinity_hse06_eV": 4.99, "gap_at_face_eV": 1.69, "tensile_surface_stress_averaged_over_directions_N_per_m": 0.2, "outer_atoms_move_out_from_slab_middle_A": {"O": -0.15}, "moment_within_spheres_of_topmost_atoms_μB": {"Fe": 3.78}, "their_moment_within_spheres_in_the_crystal_μB": {"Fe": 3.98}}, "structure": {"cell": {"a": 5.617, "b": 7.456, "c": 7.65, "alpha": 64.89, "beta": 89.55, "gamma": 78.83}, "sites": [["Ag", "2i", 0.1682, 0.3363, 0.4601], ["Fe", "2i", 0.1756, 0.3182, 0.9756], ["V", "2i", 0.2975, 0.7817, 0.2467], ["V", "2i", 0.3053, 0.7767, 0.7127], ["O", "2i", 0.08, 0.6544, 0.2271], ["O", "2i", 0.1018, 0.635, 0.8605], ["O", "2i", 0.2087, 0.0156, 0.6609], ["O", "2i", 0.2238, 0.0241, 0.0899], ["O", "2i", 0.3215, 0.7516, 0.4894], ["O", "2i", 0.4114, 0.3013, 0.1749], ["O", "2i", 0.4287, 0.329, 0.794]], "relaxed_in": "r²SCAN+U (U = 2.5 eV on Fe and 1 eV on V)", "starting_structure": "a measured one from the Crystallography Open Database", "slab": {"atoms": 132, "thickness_A": 16.5, "surface_cell": {"a": 7.46, "b": 13.89, "gamma": 94.0}}}, "ground_state": {"method": "r²SCAN+U", "program": "dft", "energy_above_hull_meV_per_atom": 0, "magnetic_order": "antiferromagnetic"}, "notes_on_the_results": {"notes": ["The surface stress isn't converged with thickness: a thinner slab gives 0.7 N/m."]}, "run_times": {"this_property": ["The learned potential PET-OMat, first guess at the structure, which DFT may not use (44 atoms): 18 s on 4 vCPUs (AMD EPYC).", "The learned potential PET-OMat, screening and relaxations of candidate slabs, 4 runs: from 3.9 min (at most 96 atoms, 1 face) to 25 min (at most 200 atoms, 11 faces) on 16 vCPUs (AMD EPYC), summing to 43 min.", "r²SCAN+U relaxation in a fixed cell, 6 runs (spin-polarised, cell with vacuum): from 56 s (44 atoms, 9 k-points, 7 steps) to 4.7 min (132 atoms, 6 k-points, 6 steps) on 16 vCPUs (AMD EPYC), summing to 18 min.", "r²SCAN+U single point, 12 runs (spin-polarised): from 19 s (44 atoms, 6 k-points, cell with vacuum) to 2.5 min (132 atoms, 8 k-points, cell with vacuum) on 16 vCPUs (AMD EPYC), summing to 13 min.", "r²SCAN+U single point with band energies, 4 runs (spin-polarised): from 20 s (44 atoms, 18 k-points, bands at 1 k-point) to 7.1 min (132 atoms, 8 k-points, bands at 22 k-points, cell with vacuum) on 16 vCPUs (AMD EPYC), summing to 17 min.", "HSE06 single point with band energies (44 atoms, 18 k-points, bands at 3 k-points, spin-polarised): 1.9 min on 32 vCPUs (AMD EPYC).", "HSE06 single point, 3 runs (spin-polarised, cell with vacuum): from 2.1 min (44 atoms, 6 k-points) to 5.2 min (88 atoms, 3 k-points) on 16 vCPUs (AMD EPYC), summing to 11 min.", "Together these used 28 vCPU-hours.", "These runs were for 3 cuts of its faces together."]}}